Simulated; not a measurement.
{"conductor": "Ta2N (anti-CdI2 type)", "space_group": "P-3m1 (164)", "shape": "a free-standing (0001) film with both faces ending in Ta that, as cut, lies 1.26 Å above the next layer, of N", "atoms_in_the_bare_cut's_repeat": "Ta6N3", "nominal_thickness_nm_at_r²SCAN's_lattice": 1.47, "series": ["The (0001) films of Ta2N (anti-CdI2 type) with both faces ending in Ta that, as cut, lies 1.26 Å above the next layer, of N"], "about": "The ballistic conductance counts the channels that are open along the current, with the atoms at rest. It's the most that this perfect periodic structure could pass, with ideal contacts, and isn't a resistivity: a real line conducts far less once it's longer than a mean free path, and roughness can scatter its surface's states most.", "method": "Plane-wave PAW DFT in VASP, in r²SCAN, PBEsol, RPBE and PBEsol+SOC, at 450 eV, with the datasets N and Ta_pv, about 15 Å of vacuum and no dipole correction. The structure is r²SCAN's, and in PBEsol and RPBE it's scaled evenly to that method's own bulk volume, without being relaxed again. PBEsol+SOC adds spin–orbit coupling to PBEsol's converged potential, without further self-consistency. The self-consistent run, which gives the work function, has a Gaussian smearing of 0.06 eV, and k-points that span 60 Å or more. In its fixed potential we took the bands and their slopes at 1009 k-points in r²SCAN, on a mesh that is 4 times as fine near the Fermi level. Our own script then continued each level linearly across its cell of that mesh, found the chemical potential at 300 K, and averaged the number of open channels over the electrons' energies. The bulk's values are calculated likewise, along the same direction. The nominal thickness is that of a layer that holds the conductor's atoms at the bulk's mean volume for an atom. The excess energy is at 0 K, over as much of the bulk crystal as its atoms make. 1 fΩ m² is 10⁻¹⁵ Ω m², and one quantum is 77.5 µS.", "structure_found_by": "It's a flat cut through the crystal. It keeps r²SCAN's bulk lattice along its plane, in the shortest repeat. PBEsol relaxed all its atoms, both as cut and from a shaken start with no symmetry. The shaken one ended no lower, to within 5 meV, so r²SCAN then relaxed the other. Longer repeats and other packings weren't searched, so it needn't be the lowest form, and a real film might reconstruct or break up. r²SCAN's relaxation has 0.1 eV of smearing, and k-points that span 40 Å or more. With those it also tried a start with parallel moments and one with mixed signs. No moment of 0.1 μB stayed that lowers the cell by 3 meV, so the final runs start with no spin.", "tests": "Our sums gave free electrons' exact conductance within 1% in one, two and three dimensions, but they can miscount at a node or a small gap, usually upwards, unless the mesh there is very fine. Several metals' bulk conductances are within about 1% of those that a second code, our DFT code, gave by another method, and CoSi's and CuAl2's within 3%. A finer mesh moved most tested bulks' by at most about 1%. In seven films, of Cu, Ru, Mo, NiAl, MoP, CoSi and NbAs, a cutoff of 600 eV, 5 Å more vacuum, denser k-points or a finer mesh for the bands moved r²SCAN's conductance by at most 1.1%, its excess energy by 0.4% and its work function by 0.03 eV (0.7%). ", "lab_check": "The conductance hasn't been checked against measurements. The work functions missed our check, on 24 clean faces of ten elements, in films of 1.5 nm or more, against Derry, Kern and Worth's recommended values (as arXiv:1902.07811 quotes them). On average r²SCAN's were 0.28 eV (5.9%) off, PBEsol's 0.20 eV (4.2%) and RPBE's 0.41 eV (8.7%), mostly too low, where our mark was 5%. Their changes between faces were 38 to 43% off, against a mark of 35%, though about 89% had the right sign.", "results": {"r²SCAN": {"ballistic_conductance_along": {"[11-20]": {"in_quanta_of_2e2_over_h_per_nm_of_width": 8.52, "per_area_of_the_cross_section_per_fOhm_m2": 0.449, "the_bulk's_per_fOhm_m2": 0.703, "over_the_bulk's": 0.639, "quanta_with_the_chemical_potential_shifted_by_eV": {"-0.2": 8.5, "-0.1": 8.22, "+0.1": 9.58, "+0.2": 11.8}, "conductivity_over_the_bulk's_if_all_states_had_one_lifetime": 0.466}, "[1-100]": {"in_quanta_of_2e2_over_h_per_nm_of_width": 8.59, "per_area_of_the_cross_section_per_fOhm_m2": 0.453, "the_bulk's_per_fOhm_m2": 0.706, "over_the_bulk's": 0.642, "quanta_with_the_chemical_potential_shifted_by_eV": {"-0.2": 8.31, "-0.1": 8.23, "+0.1": 9.65, "+0.2": 12.0}, "conductivity_over_the_bulk's_if_all_states_had_one_lifetime": 0.466}}, "density_of_states_at_the_chemical_potential_per_eV_and_atom_of_the_conductor": 0.31, "the_bulk's_density_of_states": 0.38, "work_function_eV": 4.87, "excess_energy_eV_per_atom": 0.351, "excess_energy_per_nominal_surface_J_m2": 3.09}, "PBEsol": {"lengths_scaled_by": 0.9957, "ballistic_conductance_along": {"[11-20]": {"in_quanta_of_2e2_over_h_per_nm_of_width": 10.2, "per_area_of_the_cross_section_per_fOhm_m2": 0.54, "the_bulk's_per_fOhm_m2": 0.692, "over_the_bulk's": 0.781, "quanta_with_the_chemical_potential_shifted_by_eV": {"-0.2": 13.0, "-0.1": 11.5, "+0.1": 9.24, "+0.2": 10.3}, "conductivity_over_the_bulk's_if_all_states_had_one_lifetime": 0.57}, "[1-100]": {"in_quanta_of_2e2_over_h_per_nm_of_width": 10.2, "per_area_of_the_cross_section_per_fOhm_m2": 0.543, "the_bulk's_per_fOhm_m2": 0.697, "over_the_bulk's": 0.778, "quanta_with_the_chemical_potential_shifted_by_eV": {"-0.2": 12.5, "-0.1": 11.4, "+0.1": 9.32, "+0.2": 10.4}, "conductivity_over_the_bulk's_if_all_states_had_one_lifetime": 0.57}}, "density_of_states_at_the_chemical_potential_per_eV_and_atom_of_the_conductor": 0.403, "the_bulk's_density_of_states": 0.377, "work_function_eV": 4.94, "excess_energy_eV_per_atom": 0.36, "excess_energy_per_nominal_surface_J_m2": 3.2}, "RPBE": {"lengths_scaled_by": 1.009, "ballistic_conductance_along": {"[11-20]": {"in_quanta_of_2e2_over_h_per_nm_of_width": 9.09, "per_area_of_the_cross_section_per_fOhm_m2": 0.475, "the_bulk's_per_fOhm_m2": 0.679, "over_the_bulk's": 0.699, "quanta_with_the_chemical_potential_shifted_by_eV": {"-0.2": 10.8, "-0.1": 9.62, "+0.1": 9.12, "+0.2": 10.8}, "conductivity_over_the_bulk's_if_all_states_had_one_lifetime": 0.522}, "[1-100]": {"in_quanta_of_2e2_over_h_per_nm_of_width": 9.14, "per_area_of_the_cross_section_per_fOhm_m2": 0.478, "the_bulk's_per_fOhm_m2": 0.682, "over_the_bulk's": 0.701, "quanta_with_the_chemical_potential_shifted_by_eV": {"-0.2": 10.5, "-0.1": 9.57, "+0.1": 9.21, "+0.2": 11.0}, "conductivity_over_the_bulk's_if_all_states_had_one_lifetime": 0.522}}, "density_of_states_at_the_chemical_potential_per_eV_and_atom_of_the_conductor": 0.359, "the_bulk's_density_of_states": 0.4, "work_function_eV": 4.69, "excess_energy_eV_per_atom": 0.321, "excess_energy_per_nominal_surface_J_m2": 2.78}, "PBEsol+SOC": {"lengths_scaled_by": 0.9957, "ballistic_conductance_along": {"[11-20]": {"in_quanta_of_2e2_over_h_per_nm_of_width": 9.5, "per_area_of_the_cross_section_per_fOhm_m2": 0.503, "the_bulk's_per_fOhm_m2": 0.655, "over_the_bulk's": 0.768, "quanta_with_the_chemical_potential_shifted_by_eV": {"-0.2": 12.0, "-0.1": 10.7, "+0.1": 8.3, "+0.2": 9.78}, "conductivity_over_the_bulk's_if_all_states_had_one_lifetime": 0.541}, "[1-100]": {"in_quanta_of_2e2_over_h_per_nm_of_width": 9.56, "per_area_of_the_cross_section_per_fOhm_m2": 0.506, "the_bulk's_per_fOhm_m2": 0.659, "over_the_bulk's": 0.768, "quanta_with_the_chemical_potential_shifted_by_eV": {"-0.2": 11.5, "-0.1": 10.6, "+0.1": 8.37, "+0.2": 9.92}, "conductivity_over_the_bulk's_if_all_states_had_one_lifetime": 0.541}}, "density_of_states_at_the_chemical_potential_per_eV_and_atom_of_the_conductor": 0.416, "the_bulk's_density_of_states": 0.367}}, "agreement_on_the_conductance_per_area": {"[11-20]": {"range_across_methods_as_percent_of_their_mean": 19, "it_is": "below the bulk's in every method"}, "[1-100]": {"range_across_methods_as_percent_of_their_mean": 18, "it_is": "below the bulk's in every method"}}, "inside_the_film": {"about": "In r²SCAN. The shares of the conductance along [11-20] weigh each state by its projections on the atoms' spheres, which favour d orbitals.", "layers": 9, "spacings_of_the_top_layers_in_the_bulk_and_here_A": [[1.261, 1.234], [1.261, 1.23], [2.374, 2.361]], "percent_of_the_conductance_by_layer_from_the_top": [["Ta", 15.0], ["N", 2.1], ["Ta", 15.7], ["Ta", 16.2], ["N", 1.8], ["Ta", 16.2], ["Ta", 15.7], ["N", 2.1], ["Ta", 15.0]]}, "structure_in_r²SCAN": {"repeat_A": [[3.0754, 0.0, 0.0], [1.5377, 2.6633, 0.0]], "currents'_directions": {"[11-20]": [1.0, 0.0, 0.0], "[1-100]": [0.0, -1.0, 0.0]}, "atoms_A": [["Ta", 3.075, 1.776, 7.536], ["N", 4.613, 2.663, 8.77], ["Ta", 1.538, 0.888, 10.0], ["Ta", 3.075, 1.776, 12.362], ["N", 4.613, 2.663, 13.65], ["Ta", 1.538, 0.888, 14.938], ["Ta", 3.075, 1.776, 17.3], ["N", 4.613, 2.663, 18.53], ["Ta", 1.538, 0.888, 19.764]]}, "run_times": ["r²SCAN relaxation of a bulk crystal, in VASP, 2 runs (3 atoms): 51 to 266 s each on 16 vCPUs (AMD EPYC).", "r²SCAN bands of a bulk crystal, in VASP (3 atoms): 279 s on 32 vCPUs (Intel Xeon).", "PBEsol relaxation of a bulk crystal, in VASP, 2 runs (3 atoms): 14 to 103 s each on 16 vCPUs (AMD EPYC).", "PBEsol bands of a bulk crystal, in VASP (3 atoms): 78 s on 32 vCPUs (AMD EPYC).", "RPBE relaxation of a bulk crystal, in VASP, 2 runs (3 atoms): 65 to 81 s each on 16 vCPUs (AMD EPYC).", "RPBE bands of a bulk crystal, in VASP (3 atoms): 139 s on 32 vCPUs (AMD EPYC).", "PBEsol bands with spin–orbit coupling of a bulk crystal, in VASP (3 atoms): 361 s on 32 vCPUs (Intel Xeon).", "PBEsol relaxation of a film, in VASP, 2 runs (9 atoms): 119 to 488 s each on 16 vCPUs (AMD EPYC).", "r²SCAN relaxation of a film, in VASP (9 atoms): 361 s on 16 vCPUs (AMD EPYC).", "r²SCAN single point of a film, in VASP, 2 runs (9 atoms): 325 to 357 s each on 16 vCPUs (AMD EPYC).", "r²SCAN bands of a film, in VASP (9 atoms): 5,713 s on 16 vCPUs (AMD EPYC).", "r²SCAN single point of a bulk crystal, in VASP (3 atoms): 77 s on 16 vCPUs (Intel Xeon).", "PBEsol bands of a film, in VASP (9 atoms): 2,314 s on 16 vCPUs (Intel Xeon).", "PBEsol single point of a bulk crystal, in VASP (3 atoms): 30 s on 16 vCPUs (AMD EPYC).", "RPBE bands of a film, in VASP (9 atoms): 1,543 s on 16 vCPUs (AMD EPYC).", "RPBE single point of a bulk crystal, in VASP (3 atoms): 27 s on 16 vCPUs (Intel Xeon).", "PBEsol bands with spin–orbit coupling of a film, in VASP (9 atoms): 6,607 s on 16 vCPUs (AMD EPYC)."]}